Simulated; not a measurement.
{"formula": "Ti4Nb3Pt2", "space_group": "P-3m1", "property": "orbital make-up of the electronic states", "method": {"name": "r²SCAN, with Löwdin's projections of the states", "program": "our DFT code", "known_error": "In our tests on 61 crystals, our DFT code and VASP agreed within 0.05 eV on a centre and 1 point on a share nine times in ten, but another choice of orbitals often changes a share by 10 to 60% of itself, and typically moves a centre by 0.1 eV, or by 0.3 for an early metal's d and 0.7 for a metal's p."}, "notes": ["Our DFT code projects the states on free atoms' orbitals, made orthogonal by Löwdin's method, and our own script averages over energy, so counts and shares are approximate.", "A shell's centre is the mean energy of the middle 80% of its filled states, over all its element's atoms, and its marks are the means around their 10% and 90% points. Its count includes its share of the bonds, so a formally empty shell has one too.", "Energies are from the Fermi level, and states are counted down to −12 eV, or −17 for Ti 3d and Nb 4d. A shell may have gaps between its marks, so its centre is a mean and needn't be a level. Weight in a distant band can pull a mark far out, and the centre too.", "Densities of states are of both spins, and are converged to about 5%, except beside narrow peaks and in dips. Those at the Fermi level are averaged over about 0.1 eV, so beside a steep edge they take in its tail.", "The rest of the states lies in shells that aren't named, such as most elements' outer s, or in no orbital, as between the atoms. Most metals' empty p shells aren't projected on, so their neighbours' counts and shares take in part of that weight.", "These states are calculated without spin–orbit coupling, which would split Pt 5d."], "structure": {"cell": {"a": 4.448, "c": 8.499}, "sites": [["Ti", "2c", 0, 0, 0.3258], ["Ti", "2d", "1/3", "2/3", 0.1037], ["Nb", "1a", 0, 0, 0], ["Nb", "2d", "1/3", "2/3", 0.4469], ["Pt", "2d", "1/3", "2/3", 0.7779]], "relaxed_in": "r²SCAN", "starting_structure": "a calculated one from the Alexandria database"}, "values": {"filled_shells": {"Ti 3d": {"electrons_per_atom": 2.8, "centre_eV": -1.73, "lower_mark_eV": -4.6, "upper_mark_eV": -0.4}, "Nb 4d": {"electrons_per_atom": 4.6, "centre_eV": -1.66, "lower_mark_eV": -4.5, "upper_mark_eV": -0.4}, "Pt 5d": {"electrons_per_atom": 8.7, "centre_eV": -4.43, "lower_mark_eV": -4.9, "upper_mark_eV": -3.0}}, "states_at_the_fermi_level_per_eV_per_atom": 0.54, "mean_states_per_eV_per_atom_in_ranges_from_the_fermi_level": {"−1.5 to 0 eV": 1.23, "−0.3 to 0 eV": 0.7, "0 to 0.3 eV": 0.42, "0 to 1.5 eV": 1.01}, "shares_at_the_fermi_level_percent": {"Ti 3d": 41, "Nb 4d": 33, "Pt 5d": 4, "the rest": 22}, "states_at_the_fermi_level_per_eV_per_atom_of_its_element": {"Ti 3d": 0.5, "Nb 4d": 0.54, "Pt 5d": 0.1}}, "ground_state": {"method": "r²SCAN", "program": "our DFT code", "energy_above_hull_meV_per_atom": 49, "magnetic_order": "none"}, "notes_on_the_results": {"notes": ["Within 1.5 eV of the Fermi level the density of states, per eV and atom and averaged over about 0.1 eV, is highest (1.90) at +1.25 eV. Within 1.5 eV of the Fermi level it is lowest (0.40) at +0.15 eV."]}, "run_times": {"this_property": ["Our DFT code, r²SCAN single point with density of states (9 atoms, 405 k-points, 2,312-point k-mesh for the density of states): 21 s on 16 vCPUs (Intel Xeon)."]}}